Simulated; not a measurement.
{"what": "The passage of one Cs atom through graphene with a six-atom hole (one ring) whose 6 rim atoms each carry one H.", "series": ["Metals through graphene with a six-atom hole (one ring) whose 6 rim atoms each carry one H (the metal changes)", "Cs through openings in graphene (the opening changes)", "Cs through sheets with a six-atom hole (one ring) whose 6 rim atoms each carry one H (the sheet changes)"], "method": "Plane-wave PAW DFT in our DFT code, with a smooth cutoff about 510 eV, Gaussian smearing of 0.05 eV, a dipole correction and a search for lower electronic states at each minimum and top. Structures, and every value that names no other method, are from r²SCAN+rVV10 on a shifted 2×2 k-mesh, at its own lattice constant. The values of HSE06+rVV10, rev-vdW-DF2, RPBE are single points at those structures, and not their own minima or saddles. HSE06's rVV10 has our DFT code's own fitted damping. RPBE has no dispersion. Each value under energies includes the change that r²SCAN+rVV10 gave on a shifted 4×4 k-mesh. The periodic cell is neutral, with one guest, and the sheet free-standing, with no substrate, metal film or field. Energies are static, with no zero-point or thermal terms, and with collinear spin and no spin–orbit coupling.", "search": "The learned potential PET-MAD-S 1.6 proposed the structures: it dropped the atom on up to ten spots of each face (or of one, where they're alike) and put it at 16 random places in the sheet, all within 3.4 Å of the defect's middle, and relaxed 10 ways through, of which 1 had its minima relaxed in DFT. The minima and tops given here were then relaxed in r²SCAN+rVV10, with every atom free and the cell fixed, the tops by a climbing elastic band. The atom was also dropped into the widest channel in r²SCAN+rVV10 itself. The path is the lowest over all those hops, which may be joined through copies by symmetry. Hops that looked far lower than the highest weren't climbed. No path was tried on which the atom stays behind in place of one of the sheet's, so a lower route may exist.", "lab_check": "The barriers are unchecked, as we found no measured one for a metal's passage through a known opening. Against related measurements, mostly on supported sheets or bulk crystals, r²SCAN+rVV10 missed two of our marks. Taking a top under the free atom's energy plus 0.3 eV as passable, it gave 4 of 5 reported outcomes (3 of them inferred with DFT's help), but not the only one that was blocked, Au at bilayer silica. For K on graphene it gave a binding 46% (0.46 eV) stronger, and a height just over 7% lower, than those on graphite, against marks of 25% and 7%. It met our marks on 6 bond lengths in graphene's holes (1.2% off on average; 4 are EXAFS fits of N-doped carbon powders) and on adatoms' sites and magnetism (5 of 6 right, but not Co's site).", "known_errors": "The search can miss a lower path or minimum. A second one, with other random starts and twice the effort, moved 5 of 58 random cases' barriers by over 0.1 eV: one down by 0.4 eV (53%), and four up by 8 to 14%. Another learned potential led DFT to a barrier over 0.1 eV lower in 2 of 27 (by 4 to 5%), and to such a deeper minimum in 1 of 28 (by 7% of its binding). Cells about twice as large moved 10 barriers by 0.05 eV on average (1.5% of their mean, but 45% of the smallest), and their binding energies by up to 7%, though the cases that depend most on the k-mesh weren't among them. In 4 cases VASP, on the same structures, differed by up to 0.02 eV in the barrier (at most 8%) and up to 0.13 eV in the binding energy (29% of that one).", "definitions": "A minimum counts if the guest has pulled none of the sheet's atoms from its place and lies within 4.2 Å of the defect's axis, or else only where no other was found. A landing is the lowest such one that an atom dropped from that side relaxed into, which can lie within the sheet, or at which the proposed paths stopped at over 0.5 Å from the middle on that side, if the way from there has the same top. A barrier is the path's top over that landing, so it leaves out the energy to get away again afterwards. The binding energy is the free atom's and the empty sheet's, less that of the deepest minimum that counts, which needn't lie on the path. A height is over the sheet's middle plane, as that lies about the atom. The solid metal is bcc Cs.", "empty_sheet": {"cell": "C66H6", "unstrained_lattice_constant_A": 2.455, "faces_are_alike": true, "widest_straight_channel_radius_to_the_nuclei_A": 1.82, "buckling_A": 0.02, "cell_moment_muB": {"r²SCAN+rVV10": 0.0, "HSE06+rVV10": 0.0, "rev-vdW-DF2": 0.0, "RPBE": 0.0}, "work_function_of_the_upper_face_eV": 4.26, "about": "This is the lowest form that was found from starts near the plain cut. One whose atoms have hopped to other sites could be lower.", "largest_move_as_the_opening_relaxed_A": 0.13}, "free_atom_moment_muB": {"r²SCAN+rVV10": 1.0, "HSE06+rVV10": 1.0, "rev-vdW-DF2": 1.0, "RPBE": 1.0}, "energies": {"barrier_from_above_eV": {"r²SCAN+rVV10": 3.42, "HSE06+rVV10": 3.5, "rev-vdW-DF2": 3.18, "RPBE": 3.21}, "binding_energy_eV": {"r²SCAN+rVV10": 1.67, "HSE06+rVV10": 1.54, "rev-vdW-DF2": 1.47, "RPBE": 1.07}, "top_over_the_free_atom_eV": {"r²SCAN+rVV10": 1.75, "HSE06+rVV10": 1.97, "rev-vdW-DF2": 1.7, "RPBE": 2.14}, "deepest_minimum_over_the_solid_metal_eV": {"r²SCAN+rVV10": -0.89}, "top_over_the_solid_metal_eV": {"r²SCAN+rVV10": 2.53}, "deepest_minimum_over_an_adatom_on_the_perfect_sheet_eV": {"r²SCAN+rVV10": 0.08, "HSE06+rVV10": 0.12, "rev-vdW-DF2": 0.06, "RPBE": 0.03}, "top_over_an_adatom_on_the_perfect_sheet_eV": {"r²SCAN+rVV10": 3.5, "HSE06+rVV10": 3.62, "rev-vdW-DF2": 3.23, "RPBE": 3.24}}, "agreement": {"barrier_from_above": "The 4 functionals span 0.32 eV (9% of r²SCAN+rVV10's value), and agree on the sign.", "binding_energy": "The 4 functionals span 0.60 eV (36% of r²SCAN+rVV10's value), and agree on the sign.", "top_over_the_free_atom": "The 4 functionals span 0.44 eV (25% of r²SCAN+rVV10's value), and agree on the sign."}, "rates": {"about": "log₁₀ of the passages a second of an atom at the upper landing, by Arrhenius's law with an assumed, and not calculated, attempt frequency of 10¹³ per second. It leaves out getting away on the far side, and the atom's leaving by easier ways.", "at_100_C": {"r²SCAN+rVV10": -33.2, "HSE06+rVV10": -34.3, "rev-vdW-DF2": -29.9, "RPBE": -30.4, "spread_in_decades": 4.3}, "at_400_C": {"r²SCAN+rVV10": -12.6, "HSE06+rVV10": -13.2, "rev-vdW-DF2": -10.8, "RPBE": -11.0, "spread_in_decades": 2.4}}, "landing_from_above": {"height_A": 2.87, "nearest_neighbours_A": {"C": [3.19, 3.21, 3.24, 3.25, 3.26, 3.27]}, "guest_hirshfeld_moment_muB": 0.0, "guest_bader_charge_e": 0.9, "largest_move_of_a_sheet_atom_A": 0.45, "cell_moment_muB": {"r²SCAN+rVV10": 0.0, "HSE06+rVV10": 0.0, "rev-vdW-DF2": 0.0, "RPBE": 0.0}, "work_function_of_the_upper_face_eV": 2.2}, "top_of_the_path": {"height_A": -0.0, "nearest_neighbours_A": {"H": [2.36, 2.36, 2.38, 2.38, 2.52, 2.52], "C": [3.04, 3.04, 3.04, 3.04, 3.14, 3.14]}, "guest_hirshfeld_moment_muB": 0.0, "guest_bader_charge_e": 0.84, "largest_move_of_a_sheet_atom_A": 1.53, "cell_moment_muB": {"r²SCAN+rVV10": 0.0, "HSE06+rVV10": 0.0, "rev-vdW-DF2": 0.0, "RPBE": 0.0}, "work_function_of_the_upper_face_eV": 3.46, "energy_of_bending_the_sheet_alone_eV": 2.17}, "path": {"about": "From above to below, in r²SCAN+rVV10, without the finer mesh. Energies count from the landing from above, and the images' include the smearing's entropy.", "steps": [{"minimum_eV": 0.0, "height_A": 2.87, "nearest_neighbours_A": {"C": [3.19, 3.21, 3.24, 3.25, 3.26, 3.27]}}, {"hop": "climbed", "top_eV": 3.38, "images_height_A": [2.87, 2.81, 2.5, 2.09, -0.0, -1.85, -2.47, -2.83, -2.87], "images_eV": [0.01, 0.07, 0.11, 0.87, 3.38, 1.28, 0.15, 0.07, 0.0], "images_cell_moment_muB": [0, 0, 0, 0, 0, 0, 0, 0, 0]}, {"minimum_eV": 0.0, "height_A": -2.87, "nearest_neighbours_A": {"C": [3.19, 3.21, 3.24, 3.25, 3.26, 3.27]}}], "crosses_this_far_from_the_axis_A": 0.0}, "structures": {"about": "Cartesian positions in Å, from r²SCAN+rVV10, of the guest and of 24 of the sheet's atoms about its way.", "cell": [[14.728, 0.0, 0.0], [-7.364, 12.755, 0.0], [0.0, 0.0, 14.0]], "empty": ["C -1.22 3.55 0.00", "C 0.00 2.89 -0.01", "C 2.47 -2.83 0.00", "C 2.51 -1.45 0.00", "C 2.51 1.45 -0.01", "C 3.69 0.72 0.00", "C 1.22 3.55 -0.01", "C 2.47 2.83 -0.01", "C 3.69 -0.72 0.00", "C -3.69 0.72 0.00", "C -2.47 -2.83 0.01", "C -1.22 -3.55 0.01", "C -3.69 -0.72 0.00", "C -2.51 -1.45 0.01", "C -2.50 1.45 0.00", "C -2.47 2.83 0.00", "C 0.00 -2.89 0.01", "C 1.22 -3.55 0.00", "H -1.57 -0.91 0.01", "H -1.57 0.91 0.00", "H 0.00 1.82 -0.01", "H 1.57 0.91 -0.01", "H 1.57 -0.91 0.00", "H 0.00 -1.82 0.01"], "landing_from_above": ["Cs -0.12 -4.07 2.69", "C -1.22 3.55 0.14", "C 0.00 2.89 0.17", "C 2.47 -2.83 -0.14", "C 2.51 -1.44 -0.10", "C 2.50 1.45 0.11", "C 3.68 0.72 0.06", "C 1.22 3.55 0.14", "C 2.47 2.83 0.12", "C 3.68 -0.72 0.00", "C -3.68 0.72 0.05", "C -2.47 -2.83 -0.17", "C -1.23 -3.55 -0.26", "C -3.68 -0.72 -0.02", "C -2.50 -1.44 -0.13", "C -2.50 1.45 0.10", "C -2.47 2.83 0.12", "C 0.00 -2.89 -0.33", "C 1.22 -3.55 -0.23", "H -1.57 -0.90 -0.21", "H -1.57 0.91 0.11", "H 0.00 1.82 0.20", "H 1.57 0.91 0.13", "H 1.58 -0.90 -0.17", "H 0.00 -1.82 -0.44"], "top_of_the_path": ["Cs 0.00 0.00 0.00", "C -1.24 3.57 0.72", "C 0.00 2.98 1.00", "C 2.50 -2.85 -0.58", "C 2.61 -1.44 -0.61", "C 2.61 1.45 0.62", "C 3.71 0.72 0.14", "C 1.25 3.58 0.72", "C 2.51 2.85 0.58", "C 3.71 -0.71 -0.14", "C -3.71 0.71 0.14", "C -2.51 -2.85 -0.58", "C -1.25 -3.58 -0.72", "C -3.71 -0.72 -0.14", "C -2.61 -1.45 -0.62", "C -2.61 1.44 0.61", "C -2.50 2.85 0.58", "C 0.00 -2.98 -1.00", "C 1.24 -3.57 -0.72", "H -1.87 -0.90 -1.17", "H -1.86 0.90 1.15", "H 0.01 2.02 1.51", "H 1.87 0.90 1.17", "H 1.86 -0.90 -1.15", "H -0.01 -2.02 -1.51"]}, "run_times": ["relaxation with r²SCAN+rVV10 in our DFT code (2 atoms): 4 s on 8 vCPUs (AMD EPYC).", "starting structures, relaxed by the learned potential PET-MAD-S 1.6 (72 atoms): 65 s on 4 vCPUs (AMD EPYC).", "r²SCAN+rVV10 relaxations in our DFT code, with searches for lower electronic states, 7 runs (72 to 73 atoms): 57 to 422 s each on 16 vCPUs (AMD EPYC).", "a search for resting places and paths, by the learned potential PET-MAD-S 1.6 (73 atoms): 767 s on 8 vCPUs (AMD EPYC).", "r²SCAN+rVV10 climbing elastic band in our DFT code, with a search for lower electronic states at its top (73 atoms): 301 s on 16 vCPUs (AMD EPYC).", "single points in our DFT code, with searches for lower electronic states, by r²SCAN+rVV10, rev-vdW-DF2, RPBE, 4 runs (1 to 73 atoms): 53 to 270 s each on 16 vCPUs (AMD EPYC).", "HSE06+rVV10 single point in our DFT code, started from r²SCAN+rVV10's, with searches for lower electronic states, 4 runs (1 to 73 atoms): 12 to 26 s each on one H200.", "single points in our DFT code, with searches for lower electronic states, by r²SCAN+rVV10 (72 atoms): 157 s on 16 vCPUs (AMD EPYC).", "r²SCAN+rVV10 relaxation of the solid metal in our DFT code (1 atoms): 27 s on 8 vCPUs (AMD EPYC)."]}